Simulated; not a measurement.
{"formula": "Ba2Ta2O7", "space_group": "Cmcm", "property": "surface energy and band edges", "of": {"face": "(1 0 0)", "termination": "Ba2Ta2O7, with Ba2Ta2O7 at 2.02 Å beneath it as cut"}, "method": {"name": "r²SCAN on a slab", "program": "our DFT code"}, "notes": ["The cut breaks 14.9 Ba–O (2.58 to 2.89 Å) and 5.0 Ta–O (2.03 to 2.04 Å) bonds per nm², for the two new faces together.", "The slab is bare and stoichiometric. A learned potential (PET-OMat) chose its cut and starting positions, from which r²SCAN relaxed it, with its middle held.", "The values leave out spin–orbit coupling.", "The remaining notes are on the crystal's structure and ground state.", "In a wide-gap oxide of Ti, V, Nb, Ta, Mo or W, the gap in r²SCAN is typically 0 to 15% below the measured edge of absorption, by our tests."], "caution": "Some of these results are doubtful; see the notes after them.", "structure": {"cell": {"a": 4.042, "b": 27.365, "c": 5.882}, "sites": [["Ba", "4c", 0, 0.2962, 0.25], ["Ba", "4c", 0, 0.5528, 0.25], ["Ta", "4c", 0, 0.1614, 0.25], ["Ta", "4c", 0, 0.9436, 0.25], ["O", "4a", 0, 0, 0], ["O", "4c", 0, 0.45, 0.25], ["O", "4c", 0, 0.6518, 0.25], ["O", "8f", 0, 0.1012, 0.5022], ["O", "8f", 0, 0.2071, 0.022]], "relaxed_in": "r²SCAN", "starting_structure": "a calculated one from the Materials Project", "slab": {"atoms": 198, "thickness_A": 18.2, "surface_cell": {"a": 5.88, "b": 27.37, "gamma": 90.0}}}, "values": {"surface_energy_J_per_m2": null, "ionisation_energy_eV": null, "electron_affinity_eV": null}, "ground_state": {"method": "r²SCAN", "program": "our DFT code", "energy_above_hull_meV_per_atom": 14, "magnetic_order": "none"}, "notes_on_the_results": {"notes": ["More than 3.5 Å below the face, neighbouring atoms move 0.5 Å against each other as the slab relaxes, so it may no longer be a piece of this crystal. So its figures are unreliable, and none is given as a value.", "The remaining notes are on the crystal's structure and ground state.", "Only estimates put some other structures of this formula higher, so one may still be lower. They rest partly on a stored DFT result in VASP's r²SCAN, shifted by a fit to the scale of our DFT code's r²SCAN, and partly on a structure that a learned potential relaxed, and DFT didn't."], "on_the_method": {"known_error": "None applies, since it gives no value."}}, "run_times": {"this_property": ["The learned potential PET-OMat, first guess at the structure, which DFT may not use (22 atoms): 9 s on 4 vCPUs (AMD EPYC).", "The learned potential PET-OMat, screening and relaxations of candidate slabs, 4 runs: from 10 s (at most 128 atoms) to 7.9 min (at most 128 atoms, 12 faces) on 16 vCPUs (AMD EPYC), summing to 17 min.", "Our DFT code, r²SCAN relaxation in a fixed cell (22 atoms, 12 k-points, cell with vacuum, 7 steps): 43 s on 4 vCPUs (Intel Xeon Platinum 8375C).", "Our DFT code, r²SCAN single point, 2 runs (22 atoms): 11 s (20 k-points, cell with vacuum) and 15 s (40 k-points) on 4 vCPUs (Intel Xeon 6975P-C).", "Our DFT code, r²SCAN relaxation in a fixed cell, 3 runs (cell with vacuum): from 16 s (44 atoms, 12 k-points, 5 steps) to 1.8 min (198 atoms, 3 k-points, 10 steps) on 16 vCPUs (AMD EPYC), summing to 2.8 min.", "Our DFT code, r²SCAN single point, 3 runs (cell with vacuum): from 20 s (44 atoms, 20 k-points) to 74 s (198 atoms, 4 k-points) on 16 vCPUs, summing to 2.1 min.", "Our DFT code, r²SCAN single point, 2 runs (22 atoms): 14 s (9 k-points, cell with vacuum) and 16 s (48 k-points) on 4 vCPUs (Intel Xeon).", "Our DFT code, r²SCAN single point with band energies, 2 runs (cell with vacuum): 33 s (44 atoms, 20 k-points, bands at 33 k-points) and 2.5 min (198 atoms, 4 k-points, bands at 13 k-points) on 16 vCPUs (AMD EPYC).", "Our DFT code, r²SCAN single point with band energies (22 atoms, 36 k-points, bands at 1 k-point): 19 s on 4 vCPUs (Intel Xeon).", "Our DFT code, HSE06 single point with band energies (22 atoms, 36 k-points, bands at 3 k-points): 66 s on 16 vCPUs (Intel Xeon).", "Our DFT code, HSE06 single point (22 atoms, 9 k-points, cell with vacuum): 13 s on 16 vCPUs (AMD EPYC).", "Together these used 7.2 vCPU-hours.", "These runs were for 2 cuts of its faces together."]}}